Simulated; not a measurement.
{"formula": "Na3MoO4Cl", "space_group": "P4/nmm", "property": "relaxed structure and ground state", "method": {"name": "PBEsol", "program": "VASP 6.6.1", "in_general": "The crystal is relaxed with density functional theory in VASP, a plane-wave PAW code, using PBEsol, a GGA functional, with spin. DFT starts from a learned potential's guess (PET-MAD or PET-OMat) where that lies near the starting structure, and from the starting structure too where the guess goes far. A few collinear magnetic orders are tried wherever a moment survives, and the relaxation keeps the starting symmetry unless such an order lowers it. All this is at 0 K, for perfectly ordered crystals, without zero-point energy, spin–orbit coupling, a Hubbard U or long-range dispersion forces. VASP gives the energies, forces and stresses, and our own optimiser moves the atoms and the cell, with the stress corrected for the finite cutoff."}, "structure": {"origin_choice": 2, "cell": {"a": 7.49, "c": 5.322}, "sites": [["Na", "2c", 0.25, 0.25, 0.3624], ["Na", "4d", 0, 0, 0], ["Mo", "2b", 0.75, 0.25, 0.5], ["O", "8i", 0.25, 0.5605, 0.3002], ["Cl", "2c", 0.25, 0.25, 0.8476]], "relaxed_in": "PBEsol", "starting_structure": "a measured one from the Crystallography Open Database", "before_relaxation": {"space_group": "P4/nmm", "origin_choice": 2, "cell": {"a": 7.494, "c": 5.341}, "sites": [["Na", "2c", 0.25, 0.25, 0.3642], ["Na", "4d", 0, 0, 0], ["Mo", "2b", 0.75, 0.25, 0.5], ["O", "8i", 0.25, 0.5616, 0.3025], ["Cl", "2c", 0.25, 0.25, 0.8478]]}}, "values": {"volume_Å3_per_atom": 16.59, "density_g_per_cm3": 2.94, "formation_energy_eV_per_atom": -2.037, "band_gap_eV": 4.37, "least_direct_gap_eV": 4.39, "magnetic_order": "none"}, "measured": ["Measured at an unlisted temperature: a = 7.494 Å and c = 5.341 Å (Han et al., Journal of Solid State Chemistry, 2016; COD 1561543). The relaxed volume is 0.5% smaller. In the measured cell, the relaxed fractional coordinates put every atom within 0.02 Å of its measured place."], "notes_on_the_results": {"notes": ["Relaxed Na₃MoO₄Cl: space group P4/nmm, 18 atoms in the primitive cell, 16.59 Å³ per atom, 2.94 g/cm³", "Neighbours: Na1 has 4 O at 2.35 Å and 2 Cl at 2.58 and 2.74 Å [NaO₄Cl₂ octahedron, angles 82 to 98°]. Na2 has 4 O at 2.50 Å and 2 Cl at 2.77 Å [NaO₄Cl₂ octahedron, angles 79 to 101°]. Mo has 4 O at 1.77 Å [MoO₄ tetrahedron]. O has 1 Mo at 1.77 Å and 3 Na (1 at 2.35 and 2 at 2.50 Å). Cl has 6 Na (1 at 2.58, 1 at 2.74 and 4 at 2.77 Å). The shortest Na–Na distance is 3.28 Å and Na–Mo 3.75 Å.", "Formation energy: −2.037 eV per atom, from bcc Na (space group Im-3m), bcc Mo (space group Im-3m), O₂ molecules and Cl₂ molecules.", "Magnetism: no moments survive from a start with parallel spins.", "Band gap (PBEsol): 4.37 eV, indirect, from A to Γ. The least direct gap is 4.39 eV, at Γ."]}, "run_times": {"this_calculation": ["VASP, PBEsol single point, 2 runs (18 atoms): 45 s (16 k-points, spin-polarised, light settings) and 49 s (72 k-points) on 32 vCPUs (AMD EPYC).", "The learned potential PET-OMat, finite-difference Hessian to precondition DFT's relaxation (18 atoms): 10 s on 4 vCPUs (AMD EPYC).", "VASP, PBEsol relaxation (18 atoms, 16 k-points, 3 steps): 74 s on 32 vCPUs (AMD EPYC).", "VASP, PBEsol single point with band energies (18 atoms, 45 k-points, bands at 61 k-points): 65 s on 32 vCPUs (Intel Xeon).", "Together these used 2.1 vCPU-hours."]}}